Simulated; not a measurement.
{"formula": "PbICl", "space_group": "Pnma", "property": "relaxed structure and formation energy", "method": {"name": "r²SCAN+rVV10", "program": "dft", "known_error": "On compounds with a large volume per atom in our tests, it missed measured formation enthalpies by 0.06 eV per atom and volumes by 1.7% on average. Its competing phases and elements may have used any of our builds. Put on one zero, their energies agreed within 0.13 meV per atom in nine of ten, but about one magnetic run in fifty ended in another state."}, "notes": ["The values with spin–orbit coupling rest on a further run, with no atom moved. All the others leave it out. In our tests on four compounds of Pb, formation energies lay 0.12 eV per atom below measured enthalpies on average without the coupling, and 0.03 below with it.", "The hull is built from a list of measured and predicted phases of these elements, in the same method. Most of those were relaxed by a learned potential and then loosely by DFT, which in a few left the potential's cell as it was.", "Without spin–orbit coupling, which lowers free atoms of Tl, Pb, Bi and Po, the cohesive energy is too high.", "The formation energy is relative to fcc Pb, solid I₂ and Cl₂ molecules.", "Without spin–orbit coupling, the gap in r²SCAN+rVV10 of a halide of Tl or Pb is typically about 10% too narrow.", "With spin–orbit coupling a gap in r²SCAN+rVV10 is usually too narrow, so it needn't be nearer the real one than the gap without."], "caution": "Some of these results are doubtful; see the notes after them.", "structure": {"cell": {"a": 8.177, "b": 4.59, "c": 9.634}, "sites": [["Pb", "4c", 0.2069, 0.25, 0.1237], ["I", "4c", 0.4689, 0.25, 0.8304], ["Cl", "4c", 0.3598, 0.25, 0.4405]], "relaxed_in": "r²SCAN+rVV10", "before_relaxation": {"source": "a calculated one from the Materials Project", "space_group": "Pnma", "cell": {"a": 8.33, "b": 4.632, "c": 9.872}, "sites": [["Pb", "4c", 0.2036, 0.25, 0.1226], ["I", "4c", 0.4679, 0.25, 0.8303], ["Cl", "4c", 0.3604, 0.25, 0.4418]]}}, "values": {"formation_energy_eV_per_atom": -1.104, "energy_above_hull_meV_per_atom": 0, "cohesive_energy_eV_per_atom": 3.06, "band_gap_eV": 3.12, "gap_is_direct": false, "least_direct_gap_eV": 3.2, "density_g_per_cm3": 6.79, "volume_Å3_per_atom": 30.13, "magnetic_order": "none", "formation_energy_with_spin_orbit_eV_per_atom": -1.0, "band_gap_with_spin_orbit_eV": 2.35, "least_direct_gap_with_spin_orbit_eV": 2.4, "dimensions_of_bonding": 3, "is_polar": false, "nearest_neighbours_Å": {"Pb–Cl": 2.9, "Pb–I": 3.36}, "neighbours": {"Pb": "4 Cl (1 at 2.90, 2 at 2.95 and 1 at 3.30 Å) and 5 I (2 at 3.36, 2 at 3.53 and 1 at 3.55 Å)", "I": "5 Pb (2 at 3.36, 2 at 3.53 and 1 at 3.55 Å)", "Cl": "4 Pb (1 at 2.90, 2 at 2.95 and 1 at 3.30 Å)"}, "lowest_mixture_of_other_formulas": [{"formula": "PbCl2", "space_group": "Pnma", "share_of_atoms": 0.5, "formation_energy_eV_per_atom": -1.464, "structure_is_from": "the Materials Project"}, {"formula": "PbI2", "space_group": "P6_3mc", "share_of_atoms": 0.5, "formation_energy_eV_per_atom": -0.732, "structure_is_from": "the Materials Project"}], "energy_above_that_mixture_meV_per_atom": -6}, "notes_on_the_results": {"notes": ["DFT reaches this structure both by itself and after a learned potential has taken the relaxation's first steps. No distortion of lower symmetry was looked for, except any that an order of spins or orbitals brings, so the crystal may be unstable against one.", "Through its 5 I and 4 Cl, Pb shares faces with 4 Pb, edges with 8 Pb, and corners with 4 Pb.", "Learned potentials relaxed some other structures of this formula and put them higher, and DFT didn't calculate them, so one may still be lower.", "No moments survive from a start with parallel spins.", "The band gap is indirect, from Γ to a point near k = (0.37, 0.24, 0). The least direct gap lies at a point near k = (0.34, 0.24, 0). Here k is in the reciprocal axes of the conventional cell."]}, "run_times": {"relaxation_and_ground_state": ["r²SCAN+rVV10 single point, 3 runs (12 atoms): from 10 s (24 k-points) to 24 s (45 k-points, spin-polarised) on 4 vCPUs (AMD EPYC), summing to 55 s.", "r²SCAN+rVV10 relaxation, 2 runs (12 atoms): 9 s (108 k-points, 2 steps) and 13 s (45 k-points, 10 steps) on 16 vCPUs (AMD EPYC).", "r²SCAN+rVV10 relaxation (12 atoms, 16 k-points, 5 steps): 18 s on 4 vCPUs (AMD EPYC).", "r²SCAN+rVV10 single point with band energies, 3 runs (12 atoms, 45 k-points): from 10 s (bands at 47 k-points) to 15 s (bands at 39 k-points) on 16 vCPUs (AMD EPYC), summing to 37 s.", "r²SCAN+rVV10 single point with band energies (12 atoms, 45 k-points, bands at 10 k-points): 13 s on 4 vCPUs (AMD EPYC).", "r²SCAN+rVV10+SOC single point with band energies, 2 runs (12 atoms, 24 k-points): 12 s (with a search for the band edges over many further k-points) and 15 s (bands at 15 k-points) on 16 vCPUs (AMD EPYC).", "Together these used 29 vCPU-minutes."]}}